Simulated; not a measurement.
{"material": "In₂Se₃-oct on CdI₂", "family": "stacked monolayers of unlike semiconductors", "design": {"first": "CdI2", "second": "In2Se3-oct"}, "what": "The band offsets of one monolayer on another. The barrier for an electron is the second sheet's conduction edge less the first's, and for a hole the first's valence edge less the second's. Where a sheet's two faces are of different elements, the one named last faces the other sheet. A polar sheet's free structure may be given either way up. No sheet's stability was tested. Structures are Cartesian, in Å.", "method": "Each free sheet is relaxed in r²SCAN+rVV10 within its structure type, after a rough relaxation in PBEsol. Its band edges against the vacuum are HSE06's, with r²SCAN's shift by spin–orbit coupling. A slightly strained common cell, relaxed in r²SCAN+rVV10, adds the dipole that joining makes. It stands for a twisted or incommensurate stack, on which the spacing and binding depend. The sheets' mixing of states and screening of each other are left out, as are excitons, and an alloy is one ordered cell. All is in VASP, without spin polarisation.", "check_against_measurements": {"summary": "No barrier for electrons was scored against a measurement in this family. Five between dichalcogenides of Mo, W or Pt were missed by 0.07 eV on average (Baranowski 2017, Li 2021, Catanzaro 2023, Zhao 2024, Zhang 2025). The one that was found for another sheet, from MoS₂ into BN, is converted from two measurements for holes that disagree (Xing 2020, Huberich 2026), and the calculation is 1.3 eV under their mean. The barrier for holes failed its check, mostly through doubtful measurements that it missed by up to 2.8 eV, as from WSe₂ into SnS₂ (Zribi 2019). It was 0.4 to 0.5 eV too small into BN from three dichalcogenides (Ulstrup 2019, Sushko 2020, Magorrian 2022), and 0.4 too large from MoSe₂ into PbI₂ (Xiao 2020). From WS₂ into GaS it is 0.97 eV, against 0.58 for stoichiometric GaS and 0.92 for a sulphur-poor film (Lu 2021). The least change below is a guess from those misses. No binding energy was checked.", "properties": {"barrier for electrons": {"bar": "unchecked", "least_change_taken_as_resolved": "0.6 eV"}}, "failed": {"barrier for holes": "an error in a change of 1.12 eV, against a bar of 0.35 and 1.07 for predicting no change, mostly through three doubtful measurements among nine"}}, "caution": "Some of these results are doubtful; see the notes after them.", "first": {"name": "CdI2", "formula": "CdI2", "structure_type": "octahedra, like CdI₂", "edges_against_the_facing_vacuum_eV": {"r2SCAN": {"valence": -6.634, "conduction": -3.728}, "HSE06": {"valence": -6.962, "conduction": -3.538}, "HSE06_with_spin_orbit_shift": {"valence": -6.631, "conduction": -3.515}}, "edges_in_this_cell's_zone": ["Γ", "M"], "gap_eV": 3.116, "least_direct_gap_eV": 3.469, "vacuum_rise_from_far_to_facing_side_eV": 0.0, "before_relaxing": {"symbols": ["I", "Cd", "I"], "cell": [[4.0469, 0.0, 0.0], [-2.02345, 3.504718, 0.0], [0.0, 0.0, 17.193598]], "positions": [[0.0, 2.336479, 7.0], [0.0, 0.0, 8.596799], [2.02345, 1.168239, 10.193598]]}, "relaxed": {"symbols": ["I", "Cd", "I"], "cell": [[4.252142, 0.0, 0.0], [-2.126071, 3.682463, 0.0], [0.0, 0.0, 17.452875]], "positions": [[-0.0, 2.454975, 7.0], [-0.0, 0.0, 8.726437], [2.126071, 1.227488, 10.452875]]}}, "second": {"name": "In2Se3-oct", "formula": "In2Se3", "structure_type": "the polar α form, whose octahedral In is nearer the other sheet for oct, and whose tetrahedral In for tet", "edges_against_the_facing_vacuum_eV": {"r2SCAN": {"valence": -6.705, "conduction": -5.499}, "HSE06": {"valence": -6.989, "conduction": -5.432}, "HSE06_with_spin_orbit_shift": {"valence": -6.934, "conduction": -5.43}}, "edges_in_this_cell's_zone": ["Γ", "Γ"], "gap_eV": 1.504, "least_direct_gap_eV": 1.504, "vacuum_rise_from_far_to_facing_side_eV": 1.433, "before_relaxing": {"symbols": ["Se", "In", "Se", "In", "Se"], "cell": [[4.0348, 0.0, 0.0], [-2.0174, 3.494239, 0.0], [0.0, 0.0, 20.217328]], "positions": [[0.0, 0.0, 7.0], [0.0, 2.329493, 8.199109], [0.0, 2.329493, 10.819109], [2.0174, 1.164746, 12.018218], [0.0, 0.0, 13.217328]]}, "relaxed": {"symbols": ["Se", "In", "Se", "In", "Se"], "cell": [[4.032916, 0.0, 0.0], [-2.016458, 3.492607, 0.0], [0.0, 0.0, 20.744168]], "positions": [[0.0, 0.0, 7.0], [-0.0, 2.328405, 8.237844], [-0.0, 2.328405, 10.748834], [2.016458, 1.164202, 12.42927], [0.0, 0.0, 13.744168]]}}, "alignment": "type II, with electrons in In₂Se₃-oct and holes in CdI₂, 1.30 eV apart", "barriers_from_first_into_second_eV": {"electron": -1.816, "hole": 0.204}, "stack": {"principal_strains": [[-0.0064, -0.0064], [0.0065, 0.0065]], "spacing_A": 3.665, "rigid_binding_meV_per_A2": 10.67, "rise_of_second_sheet_by_the_dipole_eV": 0.099, "before_relaxing": {"symbols": ["I", "Cd", "I", "I", "Cd", "I", "I", "Cd", "I", "I", "Cd", "I", "I", "Cd", "I", "I", "Cd", "I", "I", "Cd", "I", "I", "Cd", "I", "I", "Cd", "I", "I", "Cd", "I", "I", "Cd", "I", "I", "Cd", "I", "Se", "In", "Se", "In", "Se", "Se", "In", "Se", "In", "Se", "Se", "In", "Se", "In", "Se", "Se", "In", "Se", "In", "Se", "Se", "In", "Se", "In", "Se", "Se", "In", "Se", "In", "Se", "Se", "In", "Se", "In", "Se", "Se", "In", "Se", "In", "Se", "Se", "In", "Se", "In", "Se", "Se", "In", "Se", "In", "Se", "Se", "In", "Se", "In", "Se", "Se", "In", "Se", "In", "Se", "Se", "In", "Se", "In", "Se"], "cell": [[14.635673, 0.0, 0.0], [-7.317838, 12.674865, 0.0], [0.0, 0.0, 27.671043]], "positions": [[-1.219641, 10.562387, 7.0], [-3.658919, 10.562387, 8.726437], [-2.439279, 8.44991, 10.452875], [-1.21964, 6.337432, 7.0], [-3.658919, 6.337432, 8.726437], [-2.439279, 4.224955, 10.452875], [2.439278, 8.44991, 7.0], [-1e-06, 8.44991, 8.726437], [1.219639, 6.337432, 10.452875], [6.098196, 10.562387, 7.0], [3.658917, 10.562387, 8.726437], [4.878557, 8.44991, 10.452875], [2.439278, 4.224955, 7.0], [-0.0, 4.224955, 8.726437], [1.21964, 2.112477, 10.452875], [6.098196, 6.337432, 7.0], [3.658918, 6.337432, 8.726437], [4.878558, 4.224955, 10.452875], [-4.878559, 8.44991, 7.0], [7.317836, 8.44991, 8.726437], [8.537476, 6.337432, 10.452875], [2.439278, 0.0, 7.0], [0.0, 0.0, 8.726437], [-6.098198, 10.562387, 10.452875], [6.098197, 2.112477, 7.0], [3.658918, 2.112477, 8.726437], [4.878558, 0.0, 10.452875], [9.757115, 4.224955, 7.0], [7.317836, 4.224955, 8.726437], [8.537476, 2.112477, 10.452875], [9.757115, 0.0, 7.0], [7.317836, 0.0, 8.726437], [1.219639, 10.562387, 10.452875], [-1.21964, 2.112477, 7.0], [10.976754, 2.112477, 8.726437], [12.196394, 0.0, 10.452875], [12.13112, 3.094969, 20.671043], [10.442389, 1.469986, 19.433199], [10.442389, 1.469986, 16.922209], [9.879478, 3.744962, 15.241773], [12.13112, 3.094969, 13.926875], [9.316567, 6.019938, 20.671043], [7.627836, 4.394955, 19.433199], [7.627836, 4.394955, 16.922209], [7.064926, 6.669931, 15.241773], [9.316567, 6.019938, 13.926875], [8.190747, 2.119979, 20.671043], [6.502015, 0.494996, 19.433199], [6.502015, 0.494996, 16.922209], [5.939105, 2.769972, 15.241773], [8.190747, 2.119979, 13.926875], [6.502015, 8.944906, 20.671043], [4.813283, 7.319923, 19.433199], [4.813283, 7.319923, 16.922209], [4.250373, 9.5949, 15.241773], [6.502015, 8.944906, 13.926875], [5.376194, 5.044948, 20.671043], [3.687462, 3.419965, 19.433199], [3.687462, 3.419965, 16.922209], [3.124552, 5.694941, 15.241773], [5.376194, 5.044948, 13.926875], [4.250373, 1.14499, 20.671043], [-4.756196, 12.194871, 19.433199], [-4.756196, 12.194871, 16.922209], [1.998732, 1.794983, 15.241773], [4.250373, 1.14499, 13.926875], [3.687462, 11.869875, 20.671043], [1.99873, 10.244892, 19.433199], [1.99873, 10.244892, 16.922209], [1.43582, 12.519868, 15.241773], [3.687462, 11.869875, 13.926875], [2.561641, 7.969917, 20.671043], [0.87291, 6.344934, 19.433199], [0.87291, 6.344934, 16.922209], [0.309999, 8.61991, 15.241773], [2.561641, 7.969917, 13.926875], [1.435821, 4.069958, 20.671043], [-0.252911, 2.444975, 19.433199], [-0.252911, 2.444975, 16.922209], [-0.815821, 4.719952, 15.241773], [1.435821, 4.069958, 13.926875], [0.31, 0.17, 20.671043], [5.939104, 11.219882, 19.433199], [5.939104, 11.219882, 16.922209], [12.694031, 0.819993, 15.241773], [0.31, 0.17, 13.926875], [-0.252912, 10.894885, 20.671043], [-1.941643, 9.269903, 19.433199], [-1.941643, 9.269903, 16.922209], [-2.504553, 11.544879, 15.241773], [-0.252912, 10.894885, 13.926875], [-1.378732, 6.994927, 20.671043], [11.568209, 5.369944, 19.433199], [11.568209, 5.369944, 16.922209], [-3.630374, 7.64492, 15.241773], [-1.378732, 6.994927, 13.926875], [-4.193285, 9.919896, 20.671043], [8.753656, 8.294913, 19.433199], [8.753656, 8.294913, 16.922209], [8.190746, 10.569889, 15.241773], [-4.193285, 9.919896, 13.926875]]}, "relaxed": {"symbols": ["I", "Cd", "I", "I", "Cd", "I", "I", "Cd", "I", "I", "Cd", "I", "I", "Cd", "I", "I", "Cd", "I", "I", "Cd", "I", "I", "Cd", "I", "I", "Cd", "I", "I", "Cd", "I", "I", "Cd", "I", "I", "Cd", "I", "Se", "In", "Se", "In", "Se", "Se", "In", "Se", "In", "Se", "Se", "In", "Se", "In", "Se", "Se", "In", "Se", "In", "Se", "Se", "In", "Se", "In", "Se", "Se", "In", "Se", "In", "Se", "Se", "In", "Se", "In", "Se", "Se", "In", "Se", "In", "Se", "Se", "In", "Se", "In", "Se", "Se", "In", "Se", "In", "Se", "Se", "In", "Se", "In", "Se", "Se", "In", "Se", "In", "Se", "Se", "In", "Se", "In", "Se"], "cell": [[14.635673, 0.0, 0.0], [-7.317838, 12.674865, 0.0], [0.0, 0.0, 27.870491]], "positions": [[-1.21718, 10.559851, 7.00363], [-3.659465, 10.560013, 8.752875], [-2.442102, 8.456535, 10.491358], [-1.21772, 6.339913, 7.002789], [10.980491, 6.337892, 8.745492], [-2.440598, 4.243715, 10.474894], [2.437841, 8.448277, 7.003357], [1.1e-05, 8.447915, 8.751727], [1.216113, 6.33633, 10.495609], [6.096875, 10.561306, 7.006851], [3.657102, 10.561844, 8.750886], [4.871235, 8.445012, 10.489712], [2.436838, 4.226794, 7.003578], [0.003575, 4.226446, 8.751074], [1.219882, 2.109433, 10.492667], [6.094441, 6.337492, 7.001912], [3.656274, 6.341265, 8.748644], [4.868977, 4.207833, 10.468844], [9.758449, 8.450453, 7.004918], [7.315928, 8.452723, 8.75034], [8.520457, 6.343469, 10.464404], [2.439616, -8.1e-05, 7.007287], [0.00093, 0.00023, 8.753743], [-6.102756, 10.563473, 10.494679], [6.09772, 2.110996, 7.000928], [3.657394, 2.112352, 8.748758], [4.887471, -0.013343, 10.480139], [9.758335, 4.226943, 7.0], [7.31649, 4.226328, 8.739894], [8.547756, 2.112816, 10.450608], [9.758164, -0.002866, 7.001822], [7.315606, -0.004784, 8.743533], [1.234104, 10.560071, 10.486539], [13.416805, 2.114666, 7.004982], [10.980094, 2.111449, 8.743934], [12.208199, 0.008543, 10.484246], [12.130632, 3.094196, 20.870251], [10.444146, 1.468582, 19.643518], [10.443032, 1.468987, 17.130103], [9.882736, 3.742771, 15.462374], [12.129789, 3.08088, 14.152405], [9.315567, 6.019217, 20.866588], [7.624785, 4.395969, 19.642885], [7.626998, 4.395673, 17.131492], [7.068408, 6.675883, 15.455609], [9.32873, 6.013986, 14.160859], [8.191039, 2.12051, 20.868575], [6.502876, 0.496068, 19.642227], [6.501236, 0.492086, 17.128617], [5.934734, 2.772769, 15.459556], [8.18399, 2.119824, 14.172357], [6.503745, 8.944934, 20.868669], [4.814026, 7.321273, 19.642233], [4.81197, 7.321417, 17.126642], [4.251163, 9.593174, 15.447904], [6.510105, 8.94831, 14.140938], [5.374921, 5.04676, 20.870491], [3.684165, 3.423706, 19.642246], [3.686108, 3.42095, 17.127743], [3.121287, 5.698259, 15.445821], [5.384297, 5.056685, 14.157181], [4.249642, 1.145742, 20.866838], [-4.754691, 12.192208, 19.642415], [-4.756322, 12.193771, 17.125224], [1.995849, 1.796012, 15.446678], [4.24446, 1.15614, 14.147416], [3.689115, 11.868899, 20.868841], [1.998402, 10.246456, 19.642546], [1.997245, 10.242994, 17.127033], [1.4335, 12.512852, 15.454926], [3.677774, 11.863843, 14.145055], [2.562413, 7.971277, 20.868071], [0.874934, 6.346381, 19.641619], [0.874033, 6.345319, 17.125745], [0.307308, 8.617675, 15.447795], [2.561042, 7.975137, 14.135822], [1.433281, 4.070167, 20.867958], [-0.256584, 2.444351, 19.641547], [-0.251684, 2.445603, 17.125733], [-0.814834, 4.716933, 15.447389], [1.437915, 4.07242, 14.13745], [0.310741, 0.16946, 20.865613], [5.940036, 11.217944, 19.640589], [5.939317, 11.221707, 17.124246], [12.69457, 0.814565, 15.450239], [0.307022, 0.168027, 14.135654], [-0.251479, 10.895097, 20.869169], [-1.937247, 9.271328, 19.643002], [-1.941344, 9.268515, 17.127088], [-2.50819, 11.546233, 15.4485], [-0.26491, 10.897373, 14.143461], [-1.377101, 6.994957, 20.868803], [-3.067294, 5.369808, 19.643357], [-3.066013, 5.370149, 17.129836], [-3.625053, 7.647669, 15.451216], [-1.376023, 6.987492, 14.138482], [-4.191718, 9.918572, 20.868775], [8.755709, 8.292299, 19.64165], [8.75355, 8.296662, 17.126862], [8.193478, 10.572949, 15.446023], [-4.190756, 9.91956, 14.13774]]}}, "notes_on_the_results": {"warnings": ["One barrier is too near zero for this method to settle the type of alignment."]}, "run_times": ["r²SCAN+rVV10 relaxation of a free sheet in VASP, on 8×8 k-points, 2 runs (3 to 5 atoms): 350 to 721 s each on 16 vCPUs (AMD EPYC).", "r²SCAN and HSE06 bands of a free sheet in VASP, on 12×12 k-points, 2 runs (3 to 5 atoms): 135 to 525 s each on 16 vCPUs (AMD EPYC, Intel Xeon).", "r²SCAN bands of a free sheet with spin–orbit coupling in VASP, on 24×24 k-points, 2 runs (3 to 5 atoms): 272 to 746 s each on 16 vCPUs (AMD EPYC).", "r²SCAN+rVV10 search for the stack's spacing in VASP, on 2×2 k-points (101 atoms): 10,311 s on 60 vCPUs (Intel Xeon).", "r²SCAN+rVV10 relaxation of the stack in VASP, on 2×2 k-points (101 atoms): 8,295 s on 60 vCPUs (Intel Xeon).", "r²SCAN+rVV10 energy and dipole of the stack in VASP, on 2×2 k-points (101 atoms): 3,273 s on 60 vCPUs (AMD EPYC).", "r²SCAN+rVV10 energy and dipole of the stack's lower sheet in VASP, on 2×2 k-points (36 atoms): 1,449 s on 60 vCPUs (AMD EPYC).", "r²SCAN+rVV10 energy and dipole of the stack's upper sheet in VASP, on 2×2 k-points (65 atoms): 1,744 s on 60 vCPUs (AMD EPYC)."]}